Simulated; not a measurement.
{"formula": "LiCdCoF6", "space_group": "C2/c", "property": "band gap and magnetic moments under pressure", "method": {"name": "r²SCAN+U (U = 2.3 eV on Co), from cells of slightly less and more volume with the shape and atoms relaxed, at 0 K", "program": "dft", "known_error": "In our tests of r²SCAN on nine mostly stiff crystals without moments, the gap's dE/d ln V was on average 1.0 eV from the measured one and its dE/dP 7 meV per GPa, though a soft crystal's error per GPa can be many times that, and those tests say nothing of a magnet's slopes."}, "notes": ["The remaining notes are on the crystal's structure and ground state.", "In our tests on five chlorides and bromides, the gap in r²SCAN with a U was up to 1.5 eV too narrow. We have tested no fluoride, whose gap may be several eV too narrow.", "r²SCAN+U can choose the wrong magnetic order, or give one to a crystal that really has none.", "With a U, an order of the d orbitals can distort a crystal far more than it really does."], "caution": "Some of these results are doubtful; see the notes after them.", "values": {"gap_slope_with_pressure_meV_per_GPa": -10.7, "gap_slope_with_log_volume_eV": 0.83, "least_direct_gap_slope_with_log_volume_eV": 0.66, "log_moment_slope_with_log_volume": 0.01, "hydrostatic_bulk_modulus_GPa": 77.5}, "structure": {"cell": {"a": 5.112, "b": 8.707, "c": 9.604, "beta": 90.04}, "sites": [["Li", "4e", 0, 0.3305, 0.25], ["Cd", "4a", 0, 0, 0], ["Co", "4e", 0, 0.6662, 0.25], ["F", "8f", 0.1451, 0.4938, 0.8618], ["F", "8f", 0.1698, 0.1846, 0.8625], ["F", "8f", 0.1853, 0.1737, 0.3622]], "relaxed_in": "r²SCAN+U (U = 2.3 eV on Co)", "starting_structure": "a calculated one from the Materials Project"}, "ground_state": {"method": "r²SCAN+U", "program": "dft", "energy_above_hull_meV_per_atom": 9, "band_gap_eV": 2.25, "magnetic_order": "antiferromagnetic"}, "notes_on_the_results": {"notes": ["With 2% less and more volume (steps of 0.02 in ln V), and the shape and atoms relaxed, in the same magnetic order, the pressure changes by +1.62 and −1.48 GPa, which is a bulk modulus of 77.5 GPa. Each 1% of volume changes a by 0.31%, b by 0.33% and c by 0.36%, and the angles too.", "The r²SCAN+U gap changes by −17 meV when squeezed and by +16 meV when stretched, so dE/d ln V is 0.83 eV and dE/dP is −10.7 meV per GPa.", "The least direct gap changes by −14 meV when squeezed and by +13 meV when stretched, so its dE/d ln V is 0.66 eV and its dE/dP is −8.5 meV per GPa.", "The integral of the spin density's size, which is 0.45 μB per atom, changes by −0.02% when squeezed and by +0.02% when stretched, so d ln m/d ln V is 0.01.", "Its elastic constants didn't settle whether the structure is mechanically stable, and these results are for it with its symmetry kept.", "A slope of under 1 eV in the volume is within the method's error, so even its sign is unsure.", "The remaining notes are on the crystal's structure and ground state.", "The crystal's relaxation began in space group P-31c with 18 atoms in the primitive cell, and didn't keep that symmetry."]}, "run_times": {"this_property": ["r²SCAN+U relaxation in a fixed cell, 7 runs (18 atoms, 180 k-points, spin-polarised): from 36 s (2 steps) to 86 s (6 steps) on 16 vCPUs (AMD EPYC), summing to 7.5 min.", "r²SCAN+U single point with band energies, 3 runs (18 atoms, 180 k-points, spin-polarised): from 30 s (bands at 56 k-points) to 41 s (bands at 60 k-points) on 16 vCPUs (AMD EPYC), summing to 1.8 min.", "Together these used 2.5 vCPU-hours."]}}